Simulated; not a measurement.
{"formula": "AcBeGeH", "space_group": "P3m1", "property": "Bader charges", "method": {"name": "r²SCAN, with Bader's analysis of the density", "program": "our DFT code", "known_error": "In our tests on over 100 crystals, our DFT code's and VASP's mean charges of an element differed by 0.01 e in the median, and by about 0.3 e at most, in perchlorates, where our DFT code's match a calculation with all the electrons."}, "notes": ["A Bader charge is not an oxidation state: in a salt it's usually smaller, and in an alloy it also counts how the atoms share the space.", "Our own script averages the atoms' charges, and gives any maximum of the density on a bond between two like atoms of a non-metal or metalloid to those atoms.", "The values leave out spin–orbit coupling.", "The remaining notes are on the crystal's structure and ground state.", "With spin–orbit coupling a gap in r²SCAN is usually too narrow, so it needn't be nearer the real one than the gap without."], "values": {"mean_charges_e": {"Ac": 1.75, "Be": 1.37, "Ge": -2.27, "H": -0.86}, "mean_basin_volumes_Å3": {"Ac": 24.4, "Be": 4.0, "Ge": 33.5, "H": 8.1}}, "structure": {"cell": {"a": 4.192, "c": 4.604}, "sites": [["Ac", "1a", 0, 0, 0], ["Be", "1b", "1/3", "2/3", 0.4524], ["Ge", "1c", "2/3", "1/3", 0.524], ["H", "1b", "1/3", "2/3", 0.1268]], "relaxed_in": "r²SCAN", "starting_structure": "a calculated one from the Alexandria database"}, "ground_state": {"method": "r²SCAN", "program": "our DFT code", "energy_above_hull_meV_per_atom": 0, "magnetic_order": "none"}, "notes_on_the_results": {"notes": ["The remaining notes are on the crystal's structure and ground state.", "At its size, the gap in r²SCAN is typically 20 to 40% too narrow, by our tests, and can be under half the real one."]}, "run_times": {"this_property": ["Our DFT code, r²SCAN single point with Bader charges (4 atoms, 600 k-points): 9 s on 4 vCPUs (AMD EPYC)."]}}